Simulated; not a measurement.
{"formula": "Ag6MgF8", "space_group": "R-3", "property": "relaxed structure and formation energy", "method": {"name": "r²SCAN", "program": "dft", "known_error": "On oxides and halides in our tests, it missed measured formation enthalpies by 0.07 eV per atom and volumes by 1% on average. Its competing phases and elements may have used any of our builds. Put on one zero, their energies agreed within 0.13 meV per atom in nine of ten, but about one magnetic run in fifty ended in another state."}, "notes": ["The hull is built from a list of measured and predicted phases of these elements, in the same method. Most of those were relaxed by a learned potential and then loosely by DFT, which in a few left the potential's cell as it was.", "In our tests the cohesive energies of 22 transition metals missed by 0.4 eV per atom on average, and a compound carries its elements' errors in proportion.", "A label such as F1 counts that element's sites, in the structure's order.", "The formation energy is relative to fcc Ag, hcp Mg and F₂ molecules.", "Our list of phases has no other structure of this formula, so none was compared.", "r²SCAN puts Cu's and Ag's filled d levels too high, so such a compound's gap is typically 1 to 2 eV too narrow, and can close."], "structure": {"cell": {"a": 7.069, "c": 14.085}, "sites": [["Ag", "18f", 0.0004, 0.4228, 0.9063], ["Mg", "3a", 0, 0, 0], ["F", "6c", 0, 0, 0.3508], ["F", "18f", 0.0296, 0.7875, 0.9191]], "relaxed_in": "r²SCAN", "before_relaxation": {"source": "a calculated one from the Alexandria database", "space_group": "R-3", "cell": {"a": 7.236, "c": 14.343}, "sites": [["Ag", "18f", 0.0033, 0.4269, 0.9052], ["Mg", "3a", 0, 0, 0], ["F", "6c", 0, 0, 0.36], ["F", "18f", 0.0394, 0.7948, 0.919]]}}, "values": {"formation_energy_eV_per_atom": -1.674, "energy_above_hull_meV_per_atom": 24, "cohesive_energy_eV_per_atom": 3.4, "band_gap_eV": 1.05, "gap_is_direct": false, "least_direct_gap_eV": 1.16, "density_g_per_cm3": 6.73, "volume_Å3_per_atom": 13.54, "magnetic_order": "none", "dimensions_of_bonding": 3, "is_polar": false, "nearest_neighbours_Å": {"Mg–F": 1.98, "Ag–F": 2.37}, "neighbours": {"Ag": "7 F at 2.37 to 2.83 Å and 3 Ag (1 at 2.86 and 2 at 2.95 Å)", "Mg": "6 F at 1.98 Å [MgF₆ octahedron]", "F1": "6 Ag (3 at 2.37 and 3 at 2.63 Å)", "F2": "1 Mg at 1.98 Å and 5 Ag at 2.39 to 2.83 Å"}, "shortest_distances_of_other_pairs_Å": {"Ag–Mg": 3.27}, "lowest_mixture_of_other_formulas": [{"formula": "AgF", "space_group": "P6_3/mmc", "share_of_atoms": 0.667, "formation_energy_eV_per_atom": -1.159, "structure_is_from": "our own calculations"}, {"formula": "AgMgF3", "space_group": "R-3c", "share_of_atoms": 0.333, "formation_energy_eV_per_atom": -2.775, "structure_is_from": "the Materials Project"}], "energy_above_that_mixture_meV_per_atom": 24}, "notes_on_the_results": {"notes": ["DFT reaches this structure both by itself and after a learned potential has taken the relaxation's first steps. No distortion of lower symmetry was looked for, except any that an order of spins or orbitals brings, so the crystal may be unstable against one.", "Through its 7 F, Ag shares faces with 3 Ag and 1 Mg, edges with 7 Ag, and corners with 6 Ag and 2 Mg. Through its 6 F, Mg shares faces with 6 Ag, and corners with 12 Ag.", "The AgF in the mixture lies 20 meV per atom below a measured form, which is in space group Fm-3m (COD 9008598).", "No lower state came from starting with parallel or opposed spins.", "The band gap is indirect, from the zone-boundary point k = (0.5, 0, 0.5) to Γ. The least direct gap lies at Γ. Here k is in the reciprocal axes of the conventional cell."]}, "run_times": {"relaxation_and_ground_state": ["The learned potential PET-MAD, first guess at the structure, which DFT may not use (15 atoms): 11 s on 4 vCPUs (AMD EPYC).", "r²SCAN single point, 5 runs (15 atoms): from 9 s (50 k-points, light settings) to 19 s (6×6×6 k-mesh) on 4 vCPUs (AMD EPYC), summing to 70 s.", "r²SCAN relaxation, 2 runs (15 atoms, 6 steps): 9 s (3×3×3 k-mesh) and 10 s (50 k-points) on 4 vCPUs (AMD EPYC).", "r²SCAN single point with band energies (15 atoms, 50 k-points, bands at 80 k-points): 8 s on 16 vCPUs (AMD EPYC).", "r²SCAN single point with band energies (15 atoms, 50 k-points, bands at 25 k-points): 9 s on 4 vCPUs (AMD EPYC).", "Together these used 9.4 vCPU-minutes."]}}